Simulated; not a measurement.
{"material": "HfO2, as a (001) film at -2% biaxial strain", "series": ["Fluorite oxides, in a cell of 32 formula units, as a (001) film at -2% strain: the host changes", "HfO2, in a cell of 32 formula units, as a (001) film: the strain changes", "HfO2, in a cell of 32 formula units, as a film at -2% strain: the film's plane changes"], "method": "Plane-wave PAW DFT in our DFT code, with static nuclei, in a neutral periodic cell of 32 formula units, Hf32O64. Structures were searched with the learned potential PET-MAD, which also proposed the steps, and relaxed on r²SCAN+rVV10's forces at the k-point (¼, ¼, ¼). Values in r²SCAN, PBEsol and LDA are each relaxed again in that functional, on its own lattice, and HSE06's are single points on the r²SCAN+rVV10 structures. Energies, gaps and charges are taken on four k-points that include Γ, after a search for lower electronic states, which also tries spin in the main method, and in the others if the gap is narrow. A gap is between the last filled and the first empty level there, a defect's included. The smooth cutoff is centred at 570 eV, or 510 eV in HSE06. The film is a bulk cell with no surfaces, whose plane is held at this strain from the same composition's stress-free polar phase (positive is tensile). It can stretch and shear out of that plane. The polar phase's long axis is a, its polar and spacer layers alternate along b, and its polar axis is c. Space groups are those of the pure oxides. The starting state was tested for a plateau by relaxing its atoms further, towards 0.001 eV/Å, and then its cell if they moved, and any fall of over 0.5 meV per formula unit was kept. The reversed states and any minimum on a route weren't tested so. The RPA (with screening to 400 eV) is a single point on r²SCAN's orbitals, with the r²SCAN+rVV10 structures folded back to their small cells (4×4×4 k-points for 12 atoms). Coordinations are Hoppe's effective ones, with their weighted bond lengths. Uniform reversal is a climbing elastic band on which the rows of anions along c are held in step, as is the ions' net shift along a and b. The atoms are otherwise free. A barrier is its top over the starting state. That top wasn't tested for a second unstable direction, so a lower way may lie beside it. The polarisation is half the charge that a reversal moves along c, by Berry phases. Those phases, and the images' and the reversed state's energies, are at (¼, ¼, ¼). The steepest slope is the field along c at which the band's own path would run downhill throughout. Nothing is relaxed in a field, so it only estimates the intrinsic coercive field. Real films switch by nuclei and moving walls, at lower fields. The free path holds no atoms, and its barrier depends on the cell's size. It was searched with PET-MAD, on which its way between the saddles rests. The other methods have only the saddle that is highest in the main one.", "known_errors": ["The checks against measurements give mean differences, for r²SCAN+rVV10 unless another method is named. Our marks were set beforehand. A value's is in brackets, and changes between compositions or stresses have to be within 50% of their size, with 80% going the right way.", "The polarisation by the tetragonal route, against spontaneous ones inferred from Y-doped HfO2 films: 12% off on 3 values (mark 20%). This met our marks.", "That polarisation, against √3 times the remanent one of (111) HfO2 films with Ce, Y or Zr: 2.1 times as large on 5 values (mark 20%); the changes are 46% off; 2 of 2 go the right way. This missed our marks. A remanent value counts only the part of a film that is polar and switches.", "The steepest slope of a uniform reversal's energy against its polarisation, on the route where it's least, against the coercive fields along c of (111) HfO2 films with Ce, Y or Zr: 7.7 times as large on 5 values (mark 50%). This missed our marks. Films switch by nuclei and moving walls.", "Barriers have no measured values. Other dopants weren't checked, nor the effects of vacancies or strain.", "VASP's r²SCAN+rVV10 differs by 4% on 22 barriers (of 74 meV per formula unit on average).", "In undoped crystals, on 24 barriers (of 106 meV per formula unit on average), the differences from the RPA are 5% for r²SCAN+rVV10, 7% for r²SCAN, 5% for PBEsol, 9% for LDA and 12% for HSE06.", "The free path is searched twice, the second time harder, and the lower sound one is kept. ", "Our DFT code warns that the Berry phases' mesh is coarse, but 2×2×4 k-points changed 15 polarisations by 0.3% at most.", "Another quasi-random arrangement of the dopants changed 48 uniform barriers by 11% on average, and 37 meV per formula unit at most."], "starting_state": {"r²SCAN+rVV10": {"a_b_c_A": [5.126, 4.918, 5.11], "volume_per_cation_site_A3": 32.21, "by_element": {"Hf": {"coordination": 6.8, "bond_A": 2.115, "bader_charge_e": 2.73}, "O": {"coordination": 3.4, "bond_A": 2.113, "bader_charge_e": -1.36}}, "mean_anion_shifts_from_fluorite_A": {"tetragonal_along_a": 0.339, "polar_along_c": 0.301, "antipolar_along_c": 0.301}, "mean_stress_in_the_plane_GPa": -10.7}, "gap_eV": {"r²SCAN+rVV10": 4.96, "HSE06": 6.13}}, "uniform_reversal": {"by the tetragonal structure": {"motion": "The threefold oxygens go back through their fluorite sites, and the same layers end polar.", "barrier_meV_per_formula_unit": {"r²SCAN+rVV10": 90.6, "r²SCAN": 90.0, "PBEsol": 83.0, "LDA": 80.6, "HSE06": 81.9, "RPA@r²SCAN": 85.4}, "polarisation_uC_per_cm2": {"r²SCAN+rVV10": 60.4, "r²SCAN": 58.7, "PBEsol": 60.4, "LDA": 62.2}, "steepest_slope_as_a_field_there_and_back_MV_per_cm": {"r²SCAN+rVV10": [20.9, 21.0], "r²SCAN": [20.8, 20.7], "PBEsol": [19.3, 19.2], "LDA": [20.1, 20.0]}, "reversed_state's_energy_meV_per_formula_unit": {"r²SCAN+rVV10": 0.0, "r²SCAN": 0.0, "PBEsol": 0.0, "LDA": 0.0}, "r²SCAN+rVV10": {"tetragonal_minimum": "yes", "anions'_mean_travel_against_the_cations_A": 0.602, "effective_charge_of_an_anion_over_that_travel_e": -2.02, "images": {"charge_switched_uC_per_cm2": [0.0, 7.3, 14.7, 22.8, 35.2, 44.0, 60.7, 77.1, 85.8, 98.1, 106.2, 113.7, 120.9], "energy_meV_per_formula_unit": [0.0, 11.8, 40.6, 72.1, 90.6, 86.3, 78.1, 86.4, 90.6, 72.3, 40.8, 11.9, 0.0], "largest_force_left_eV_per_A": 0.03}}, "top": {"r²SCAN+rVV10": {"a_b_c_A": [5.126, 4.918, 5.113], "volume_per_cation_site_A3": 32.23, "by_element": {"Hf": {"coordination": 6.5, "bond_A": 2.114, "bader_charge_e": 2.73}, "O": {"coordination": 3.3, "bond_A": 2.114, "bader_charge_e": -1.37}}, "mean_anion_shifts_from_fluorite_A": {"tetragonal_along_a": 0.269, "polar_along_c": 0.114, "antipolar_along_c": 0.074}, "mean_stress_in_the_plane_GPa": -11.1}, "gap_eV": {"r²SCAN+rVV10": 5.17, "HSE06": 6.35}}}, "with the layers changing roles": {"motion": "The spacer layers turn polar as the polar ones turn into spacers. Halfway is the Pbcn structure, or the tetragonal one where the antipolar shift vanishes.", "barrier_meV_per_formula_unit": {"r²SCAN+rVV10": 90.6, "r²SCAN": 90.0, "PBEsol": 83.0, "LDA": 80.6, "HSE06": 81.9, "RPA@r²SCAN": 85.5}, "polarisation_uC_per_cm2": {"r²SCAN+rVV10": 60.4, "r²SCAN": 58.7, "PBEsol": 60.4, "LDA": 62.2}, "steepest_slope_as_a_field_there_and_back_MV_per_cm": {"r²SCAN+rVV10": [21.4, 21.0], "r²SCAN": [21.1, 21.2], "PBEsol": [20.7, 20.2], "LDA": [20.1, 20.1]}, "reversed_state's_energy_meV_per_formula_unit": {"r²SCAN+rVV10": 0.0, "r²SCAN": 0.0, "PBEsol": 0.0, "LDA": 0.0}, "antipolar_shift_near_halfway_A": {"r²SCAN+rVV10": 0.0, "r²SCAN": 0.0, "PBEsol": 0.0, "LDA": 0.0}, "r²SCAN+rVV10": {"anions'_mean_travel_against_the_cations_A": 0.602, "effective_charge_of_an_anion_over_that_travel_e": -2.02, "images": {"charge_switched_uC_per_cm2": [0.0, 9.2, 18.4, 26.5, 35.0, 44.6, 59.6, 76.6, 86.0, 94.6, 102.7, 111.8, 120.9], "energy_meV_per_formula_unit": [0.0, 17.8, 56.0, 81.8, 90.6, 85.7, 78.1, 85.7, 90.6, 81.4, 55.6, 18.0, 0.0], "largest_force_left_eV_per_A": 0.03}}, "top": {"r²SCAN+rVV10": {"a_b_c_A": [5.126, 4.918, 5.113], "volume_per_cation_site_A3": 32.23, "by_element": {"Hf": {"coordination": 6.5, "bond_A": 2.114, "bader_charge_e": 2.73}, "O": {"coordination": 3.3, "bond_A": 2.113, "bader_charge_e": -1.37}}, "mean_anion_shifts_from_fluorite_A": {"tetragonal_along_a": 0.27, "polar_along_c": -0.115, "antipolar_along_c": 0.075}, "mean_stress_in_the_plane_GPa": -11.1}, "gap_eV": {"r²SCAN+rVV10": 5.17, "HSE06": 6.35}}}, "across the cation planes": {"motion": "The threefold oxygens go on through a plane of cations, by the Pbcm structure. That moves charge the opposite way to the other two routes.", "barrier_meV_per_formula_unit": {"r²SCAN+rVV10": 164.6, "r²SCAN": 173.9, "PBEsol": 168.0, "HSE06": 188.9, "RPA@r²SCAN": 181.8}, "polarisation_uC_per_cm2": {"r²SCAN+rVV10": 66.7, "r²SCAN": 67.8, "PBEsol": 66.7, "LDA": 67.1}, "steepest_slope_as_a_field_there_and_back_MV_per_cm": {"r²SCAN+rVV10": [18.1, 18.1], "r²SCAN": [18.5, 18.6], "PBEsol": [18.6, 18.6]}, "reversed_state's_energy_meV_per_formula_unit": {"r²SCAN+rVV10": 0.0, "r²SCAN": 0.0, "PBEsol": 0.0, "LDA": 0.0}, "no_field": "In LDA the band takes another way, or is too irregular for one.", "r²SCAN+rVV10": {"anions'_mean_travel_against_the_cations_A": 0.676, "effective_charge_of_an_anion_over_that_travel_e": -1.98, "images": {"charge_switched_uC_per_cm2": [0.0, 8.3, 20.3, 35.1, 50.8, 66.6, 82.5, 98.2, 112.7, 124.6, 133.3], "energy_meV_per_formula_unit": [0.0, 12.2, 49.8, 102.9, 147.5, 164.5, 147.4, 102.6, 50.4, 12.9, 0.0], "largest_force_left_eV_per_A": 0.04}}, "top": {"r²SCAN+rVV10": {"a_b_c_A": [5.126, 4.918, 5.043], "volume_per_cation_site_A3": 31.79, "by_element": {"Hf": {"coordination": 6.0, "bond_A": 2.087, "bader_charge_e": 2.71}, "O": {"coordination": 3.0, "bond_A": 2.074, "bader_charge_e": -1.36}}, "mean_anion_shifts_from_fluorite_A": {"tetragonal_along_a": 0.37, "polar_along_c": 0.63, "antipolar_along_c": 0.63}, "mean_stress_in_the_plane_GPa": -9.3}, "gap_eV": {"r²SCAN+rVV10": 4.7, "HSE06": 5.76}}}}, "easiest_uniform_route": {"r²SCAN+rVV10": "by the tetragonal structure or with the layers changing roles (within 2 meV)", "r²SCAN": "by the tetragonal structure or with the layers changing roles (within 2 meV)", "PBEsol": "by the tetragonal structure or with the layers changing roles (within 2 meV)", "HSE06": "by the tetragonal structure or with the layers changing roles (within 2 meV)", "RPA@r²SCAN": "by the tetragonal structure or with the layers changing roles (within 2 meV)"}, "lowest_free_path_found": {"search": "PET-MAD relaxed 14 paths, towards 3 reversed states. The one that was kept, by its r²SCAN+rVV10 top, began as the route across the cation planes, taken by single rows of oxygen. It has 8 high summits in PET-MAD, of which r²SCAN+rVV10 refined 4.", "barrier_meV_per_formula_unit": {"r²SCAN+rVV10": 33.2, "r²SCAN": 34.0, "PBEsol": 32.2, "LDA": 34.0, "HSE06": 36.1}, "PET-MAD": {"deepest_well_on_the_way_under_both_polar_states_meV_per_formula_unit": 32}, "r²SCAN+rVV10": {"barrier_eV_per_cell": 1.06, "barrier_over_the_lowest_uniform_one": 0.37, "rows_of_oxygen_at_the_top": {"under a fifth of the way": 7, "on their way": 1, "over four fifths of the way": 0}}, "top": {"r²SCAN+rVV10": {"a_b_c_A": [5.126, 4.918, 5.115], "angles_deg": [88.8, 90.0, 90.0], "volume_per_cation_site_A3": 32.23, "by_element": {"Hf": {"coordination": 6.7, "bond_A": 2.112, "bader_charge_e": 2.72}, "O": {"coordination": 3.4, "bond_A": 2.108, "bader_charge_e": -1.36}}, "mean_anion_shifts_from_fluorite_A": {"tetragonal_along_a": 0.342, "polar_along_c": 0.364, "antipolar_along_c": 0.368}, "mean_stress_in_the_plane_GPa": -9.9}, "gap_eV": {"r²SCAN+rVV10": 5.0, "HSE06": 6.16}}}, "changes": {"from": "HfO2, as a (001) film at 0% biaxial strain", "the barrier to uniform reversal by the tetragonal structure, in meV per formula unit": {"r²SCAN+rVV10": 2.0, "r²SCAN": 2.9, "PBEsol": 0.1, "LDA": -2.6, "HSE06": -1.4, "RPA@r²SCAN": -2.8, "methods_agree_on_the_sign": "no"}, "the barrier to uniform reversal with the layers changing roles, in meV per formula unit": {"r²SCAN+rVV10": 2.0, "r²SCAN": 2.9, "PBEsol": 0.1, "LDA": -2.6, "HSE06": -1.3, "RPA@r²SCAN": -2.9, "methods_agree_on_the_sign": "no"}, "the barrier to uniform reversal across the cation planes, in meV per formula unit": {"r²SCAN+rVV10": -5.3, "r²SCAN": -10.4, "PBEsol": -4.6, "HSE06": -13.1, "RPA@r²SCAN": 0.3, "methods_agree_on_the_sign": "too close to tell among these, but there is no value in LDA"}, "the barrier on the lowest free path found, in meV per formula unit": {"r²SCAN+rVV10": -5.0, "r²SCAN": -4.5, "PBEsol": -2.6, "LDA": -3.0, "HSE06": -4.6, "methods_agree_on_the_sign": "yes"}, "the polarisation that reverses by the tetragonal structure, in μC/cm²": {"r²SCAN+rVV10": 6.4, "r²SCAN": 6.6, "PBEsol": 6.0, "LDA": 5.4, "methods_agree_on_the_sign": "yes"}, "the polarisation that reverses across the cation planes, in μC/cm²": {"r²SCAN+rVV10": -1.4, "r²SCAN": -1.5, "PBEsol": -1.0, "LDA": -0.3, "methods_agree_on_the_sign": "too close to tell"}}, "r²SCAN+rVV10_structure_at_the_top_by_the_tetragonal_structure": {"cell_A": [[10.253, 0.0, 0.0], [0.0, 9.836, 0.0], [-0.003, -0.003, 10.226]], "fractional_positions": {"Hf": "0.0058 0.0026 0.0122; 0.0058 0.0026 0.5122; 0.9942 0.2474 0.2622; 0.9942 0.2474 0.7622; 0.0058 0.5026 0.0122; 0.0058 0.5026 0.5122; 0.9942 0.7474 0.2622; 0.9942 0.7474 0.7622; 0.2442 0.0025 0.2622; 0.2442 0.0025 0.7622; 0.2558 0.2474 0.0122; 0.2558 0.2474 0.5122; 0.2442 0.5025 0.2622; 0.2442 0.5025 0.7622; 0.2558 0.7474 0.0122; 0.2558 0.7474 0.5122; 0.5058 0.0026 0.0122; 0.5058 0.0026 0.5122; 0.4942 0.2474 0.2622; 0.4942 0.2474 0.7622; 0.5058 0.5026 0.0122; 0.5058 0.5026 0.5122; 0.4942 0.7474 0.2622; 0.4942 0.7474 0.7622; 0.7442 0.0025 0.2622; 0.7442 0.0025 0.7622; 0.7558 0.2474 0.0122; 0.7558 0.2474 0.5122; 0.7441 0.5025 0.2622; 0.7441 0.5025 0.7622; 0.7558 0.7474 0.0122; 0.7558 0.7474 0.5122", "O": "0.1452 0.1335 0.1413; 0.1048 0.1334 0.3912; 0.1452 0.1335 0.6413; 0.1048 0.1334 0.8912; 0.0926 0.3870 0.1556; 0.1573 0.3870 0.4056; 0.0926 0.3870 0.6556; 0.1573 0.3870 0.9056; 0.1452 0.6335 0.1413; 0.1048 0.6334 0.3912; 0.1452 0.6335 0.6413; 0.1048 0.6334 0.8912; 0.0926 0.8870 0.1556; 0.1573 0.8870 0.4057; 0.0926 0.8870 0.6556; 0.1573 0.8870 0.9057; 0.3952 0.1166 0.1411; 0.3548 0.1166 0.3911; 0.3952 0.1166 0.6411; 0.3548 0.1166 0.8911; 0.3427 0.3630 0.1556; 0.4073 0.3630 0.4055; 0.3427 0.3630 0.6556; 0.4073 0.3630 0.9055; 0.3952 0.6166 0.1411; 0.3548 0.6166 0.3911; 0.3952 0.6166 0.6411; 0.3548 0.6166 0.8911; 0.3427 0.8630 0.1556; 0.4073 0.8630 0.4056; 0.3427 0.8630 0.6556; 0.4073 0.8630 0.9055; 0.6452 0.1334 0.1412; 0.6048 0.1334 0.3911; 0.6452 0.1334 0.6412; 0.6048 0.1334 0.8911; 0.5926 0.3869 0.1555; 0.6573 0.3870 0.4056; 0.5926 0.3869 0.6555; 0.6573 0.3870 0.9056; 0.6452 0.6334 0.1412; 0.6048 0.6334 0.3911; 0.6452 0.6334 0.6412; 0.6048 0.6334 0.8911; 0.5926 0.8869 0.1555; 0.6573 0.8870 0.4055; 0.5926 0.8869 0.6555; 0.6573 0.8870 0.9055; 0.8952 0.1166 0.1411; 0.8548 0.1166 0.3911; 0.8952 0.1166 0.6411; 0.8548 0.1166 0.8911; 0.8427 0.3630 0.1556; 0.9073 0.3630 0.4055; 0.8427 0.3630 0.6556; 0.9073 0.3630 0.9055; 0.8952 0.6166 0.1411; 0.8548 0.6166 0.3911; 0.8952 0.6166 0.6411; 0.8548 0.6166 0.8911; 0.8427 0.8630 0.1555; 0.9073 0.8631 0.4055; 0.8427 0.8630 0.6555; 0.9073 0.8631 0.9055"}}, "notes_on_the_results": {"doubts": ["In LDA the band across the cation planes settled on another way than in r²SCAN+rVV10, so its top (142.1 meV per formula unit) isn't counted as this route's barrier."]}, "run_times": ["tighter r²SCAN+rVV10 relaxations of the phases in our DFT code, 7 runs (96 atoms): 50 to 136 s each on 8 vCPUs (AMD EPYC, Intel Xeon).", "one route's r²SCAN+rVV10 relaxations and elastic bands in our DFT code, with starts and steps from PET-MAD, 3 runs (96 atoms): 795 to 929 s each on 4 vCPUs (AMD EPYC).", "a search for paths with PET-MAD, and its r²SCAN+rVV10 saddles in our DFT code (96 atoms): 756 s on 8 vCPUs (AMD EPYC).", "a search for paths with PET-MAD, and its r²SCAN+rVV10 saddles in our DFT code (96 atoms): 1,014 s on 16 vCPUs (AMD EPYC).", "r²SCAN+rVV10 single points in our DFT code, with a search for lower electronic states and Bader charges (96 atoms): 1,673 s on 8 vCPUs (AMD EPYC).", "the phases, bands and saddle relaxed again in r²SCAN, in our DFT code, with steps from PET-MAD (96 atoms): 3,035 s on 4 vCPUs (AMD EPYC).", "tighter r²SCAN relaxations of the phases in our DFT code (96 atoms): 293 s on 8 vCPUs (AMD EPYC).", "r²SCAN single points in our DFT code, with a search for lower electronic states (96 atoms): 677 s on 8 vCPUs (AMD EPYC).", "the phases, bands and saddle relaxed again in PBEsol, in our DFT code, with steps from PET-MAD (96 atoms): 1,488 s on 4 vCPUs (AMD EPYC).", "tighter PBEsol relaxations of the phases in our DFT code (96 atoms): 189 s on 8 vCPUs (AMD EPYC).", "PBEsol single points in our DFT code, with a search for lower electronic states (96 atoms): 174 s on 8 vCPUs (AMD EPYC).", "the phases, bands and saddle relaxed again in LDA, in our DFT code, with steps from PET-MAD (96 atoms): 2,008 s on 4 vCPUs (AMD EPYC).", "tighter LDA relaxations of the phases in our DFT code (96 atoms): 175 s on 8 vCPUs (AMD EPYC).", "LDA single points in our DFT code, with a search for lower electronic states (96 atoms): 150 s on 8 vCPUs (AMD EPYC).", "HSE06 single points in our DFT code, with a search for lower electronic states (96 atoms): 92 s on one H200.", "single point with r²SCAN, then the RPA, in our DFT code, 8 runs (12 atoms): 13 to 25 s each on one H200.", "r²SCAN+rVV10 single points in our DFT code, with a search for lower electronic states and Berry phases (96 atoms): 1,580 s on 8 vCPUs (AMD EPYC).", "r²SCAN single points in our DFT code, with a search for lower electronic states and Berry phases (96 atoms): 1,518 s on 8 vCPUs (AMD EPYC).", "PBEsol single points in our DFT code, with a search for lower electronic states and Berry phases (96 atoms): 426 s on 8 vCPUs (AMD EPYC).", "LDA single points in our DFT code, with a search for lower electronic states and Berry phases (96 atoms): 395 s on 8 vCPUs (AMD EPYC)."]}